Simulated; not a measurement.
{"formula": "CaGa2O(BO3)2", "space_group": "R32", "property": "effective masses", "method": {"name": "r²SCAN without spin–orbit coupling or phonons, as the bare bands' conductivity masses, averaged over each edge's carriers at 300 K", "program": "The DFT code and BoltzTraP2 26.3.1", "known_error": "We have no test on bands as narrow as its holes', whose masses depend strongly on the functional, and whose real carriers often hop as small polarons, while in our tests the electrons' masses of 12 semiconductors were 8% off HSE06's."}, "notes": ["A carrier's mass is the harmonic mean over directions.", "The distance to the next band is the least at one k-point, among the states within 0.1 eV of the edge.", "Coordinates of k are in the reciprocal axes of the conventional cell.", "The remaining notes are on the crystal's structure and ground state.", "The gap in r²SCAN is typically 20 to 30% too narrow, by our tests."], "values": {"electron_mass_mₑ": 0.57, "electron_masses_by_direction_mₑ": {"in the ab plane": 0.58, "along c": 0.55}, "electron_density_of_states_mass_mₑ": 0.56, "effective_density_of_conduction_states_at_300_K_per_cm3": 1.1e+19, "conduction_bottom_at": "Γ", "distance_to_the_next_conduction_band_eV": 2.54, "hole_mass_mₑ": 23, "hole_masses_by_direction_mₑ": {"in the ab plane": 41, "along c": 12}, "hole_density_of_states_mass_mₑ": 27, "effective_density_of_valence_states_at_300_K_per_cm3": 3.5e+21, "valence_top_at": "zone-boundary point k = (0.5, 0, 0.5)", "distance_to_the_next_valence_band_eV": 0.0}, "structure": {"cell": {"a": 4.85, "c": 24.282}, "sites": [["Ca", "3a", 0, 0, 0], ["Ga", "6c", 0, 0, 0.4282], ["B", "6c", 0, 0, 0.2688], ["O", "3b", 0, 0, 0.5], ["O", "18f", 0.0198, 0.2923, 0.2708]], "relaxed_in": "r²SCAN", "starting_structure": "a calculated one, made by putting other elements into a structure from the Materials Project or the Crystallography Open Database and relaxing it with the learned potential PET-OMat"}, "ground_state": {"method": "r²SCAN", "program": "dft", "energy_above_hull_meV_per_atom": 47, "magnetic_order": "none"}, "run_times": {"this_property": ["r²SCAN single point with band energies, 2 runs (12 atoms, 64 k-points): 13 s (bands at 48 k-points) and 16 s (bands at 58 k-points) on 4 vCPUs (AMD EPYC).", "r²SCAN single point with band energies, 3 runs (12 atoms, 64 k-points): from 11 s (bands at 144 k-points) to 23 s (bands at 320 k-points) on 16 vCPUs (AMD EPYC), summing to 48 s.", "BoltzTraP2, band interpolation and Boltzmann transport (12 atoms, 3 bands, 210 irreducible k-points): 5 s on 4 vCPUs (AMD EPYC).", "Together these used 15 vCPU-minutes."]}}